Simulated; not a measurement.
{"material": "amorphous Ti₆₇Bi₃₃ oxide", "nominal_atomic_percent": {"Bi": 11.64, "O": 64.73, "Ti": 23.63}, "how_its_cells_were_made": "The learned potential PET-MAD-S 1.6 cooled 6 melts of about 102 atoms (starting temperature 3100 to 3700 K) at 68 to 82 K/ps, with its pressure corrected to DFT's, to 45% of their starting temperature, and then to 300 K in a few ps. VASP, in r²SCAN+rVV10 without spin, then relaxed each glass's atoms and volume at 0 K. Springs kept the hot anions from pairing. So fast a quench leaves more disorder than a real glass has, and the composition may really crystallise or unmix.", "cell": "Number 6 of 6. One cell's values scatter about the glass's.", "atoms_in_the_cell": {"Bi": 12, "O": 66, "Ti": 24}, "structure": {"method": "A learned potential's quench, last relaxed in r²SCAN+rVV10 by our DFT code.", "cubic_cell_side_angstrom": 10.915, "positions_angstrom": {"Bi": [[9.22, 3.3, 3.12], [6.13, 0.99, 8.3], [3.88, 0.39, 5.63], [3.43, 6.81, 4.0], [1.53, 0.86, 8.37], [8.5, 8.37, 9.05], [6.34, 5.33, 2.46], [3.62, 5.95, 10.56], [0.23, 5.84, 1.71], [2.84, 3.72, 3.07], [3.38, 3.81, 7.22], [0.53, 6.39, 8.51]], "O": [[9.69, 0.8, 4.76], [0.25, 8.95, 9.29], [5.61, 8.51, 4.41], [7.66, 9.96, 2.07], [9.7, 9.25, 3.35], [7.48, 1.29, 0.12], [9.94, 4.5, 9.75], [8.33, 4.13, 1.27], [0.13, 0.14, 6.84], [4.51, 4.89, 3.67], [10.77, 2.99, 5.62], [1.21, 4.78, 7.3], [8.97, 4.56, 7.19], [10.87, 3.22, 1.03], [4.74, 7.89, 9.11], [4.27, 2.04, 4.04], [1.65, 1.84, 0.04], [8.61, 1.76, 7.2], [6.89, 7.99, 7.48], [6.4, 5.39, 6.61], [6.28, 4.96, 0.24], [2.25, 4.63, 4.96], [10.12, 6.09, 5.61], [9.3, 9.22, 0.26], [4.67, 1.87, 7.02], [8.5, 10.27, 8.1], [7.94, 7.32, 5.18], [2.62, 9.82, 7.07], [10.87, 2.39, 8.76], [5.61, 10.26, 6.71], [7.07, 1.18, 3.61], [4.78, 9.16, 0.89], [5.25, 2.46, 9.95], [6.96, 9.47, 10.06], [4.49, 5.2, 8.73], [4.52, 10.87, 9.3], [9.01, 6.7, 0.36], [1.58, 7.59, 6.85], [0.4, 8.23, 1.45], [2.43, 9.72, 10.82], [0.82, 1.87, 3.31], [10.47, 0.38, 10.87], [1.3, 10.71, 1.88], [4.38, 7.26, 6.69], [3.88, 1.1, 1.26], [10.05, 8.87, 6.21], [0.0, 4.58, 3.51], [2.41, 7.13, 9.12], [2.11, 1.7, 6.32], [9.6, 6.81, 2.97], [1.5, 5.09, 10.25], [0.83, 7.97, 4.47], [9.46, 0.9, 2.14], [7.89, 4.53, 4.35], [5.91, 2.88, 1.84], [7.73, 3.41, 9.47], [2.63, 2.84, 9.01], [3.53, 3.86, 0.64], [7.88, 10.11, 5.34], [2.28, 5.88, 2.41], [1.3, 10.43, 4.63], [4.93, 10.47, 2.93], [7.21, 7.57, 2.12], [2.75, 8.88, 2.78], [7.3, 6.2, 9.19], [4.82, 7.11, 2.36]], "Ti": [[0.47, 9.54, 10.89], [6.56, 8.91, 5.91], [8.07, 5.49, 5.84], [8.64, 0.07, 0.67], [9.15, 0.08, 6.64], [5.85, 6.4, 8.0], [5.76, 8.71, 2.55], [3.55, 2.33, 10.73], [0.66, 3.44, 10.19], [0.57, 1.35, 5.05], [0.98, 9.21, 3.08], [8.91, 8.18, 1.82], [5.36, 1.36, 2.81], [3.23, 8.11, 7.72], [0.38, 1.41, 1.46], [8.27, 5.24, 10.53], [0.48, 4.66, 5.49], [9.14, 3.19, 8.3], [0.93, 9.19, 6.09], [5.19, 9.37, 10.05], [3.23, 10.21, 1.46], [6.63, 3.03, 0.14], [9.7, 7.67, 4.71], [8.41, 10.89, 3.66]]}}, "density": {"method": "The volume that VASP's r²SCAN+rVV10 gave after the learned potential's quench.", "known_error": "It was 4% from the measured density (root mean square) in 45 oxide glasses and dense films.", "g_per_cm3": 6.02}, "thermal_conductivity": {"method": "Calculated by the harmonic theory of Allen and Feldman, in r²SCAN+rVV10 without spin, by our plane-wave PAW DFT code. That relaxed the cell's atoms again at its volume, to 0.003 eV/Å, and found its force constants by perturbation theory, at 500 eV and Γ. They were interpolated to 4×4×4 wavevectors, with the long-ranged forces of the Born charges. A mode's diffusivity sums its couplings to the others by the heat flux, and we gave that sum's delta function a Gaussian's standard deviation of 1.1 meV, which is four spacings of the lower half of the modes. The modes have Bose–Einstein statistics, and the structure is frozen at every temperature. Anharmonicity, the long free paths of sound waves, any electrons' heat and a film's interfaces are left out.", "known_error": "It usually reads low, and it failed its check on films. For about 55 bulk oxide glasses at room temperature, it gave a median 0.8 of the measured value, and 0.65 to 1.1 for eight in ten. About a quarter of those were measured as diffusivities, which we multiplied by our own heat capacities. For 19 oxide and nitride films the median was 0.8 too, but that range was 0.5 to 1.6, and it predicted the changes between one laboratory's films no better than assuming none. In–Zn and In–Ga–Zn oxides read 0.45 to 0.75, and no oxide of Hf or Zr could be checked. Other temperatures are nearly unchecked, and the cold values can be much lower still, as Si₃N₄'s was at 100 K.", "at_300_k_w_per_m_k": 0.884, "along_x_y_and_z_at_300_k_w_per_m_k": [0.914, 0.859, 0.879], "by_temperature_w_per_m_k": {"100 K": 0.394, "150 K": 0.578, "200 K": 0.716, "250 K": 0.814, "300 K": 0.884, "400 K": 0.972, "500 K": 1.02, "600 K": 1.05}}, "dielectric_response": {"method": "Perturbation theory in r²SCAN+rVV10 by our DFT code, on a shifted 2×2×2 mesh, with the ions' part from the harmonic modes at Γ. One soft mode can dominate that part in a cell.", "known_error": "These weren't themselves checked against measurements. In 356 oxide cells both constants were a median 2% above those of a method in VASP, whose static constant erred by about 25% against measured oxides. That one was 1.6 to 1.8 times too high for five of nine films with much La or Zr, and only 0.4 to 0.6 of the four highest measured constants, those of Nb₂O₅, SrTa₂O₆, LaLuO₃ and a bismuth borate.", "electronic_dielectric_constant": 5.66, "static_dielectric_constant": 34.1, "mean_born_charges_e": {"Bi": 4.6, "O": -2.73, "Ti": 5.2}}, "run_times": ["r²SCAN+rVV10 relaxation, perturbation theory with a field and Allen–Feldman sums in our DFT code (102 atoms): 615 s on 16 vCPUs (AMD EPYC)."]}